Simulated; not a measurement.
{"formula": "CaNiPd", "space_group": "Imma", "property": "Bader charges", "method": {"name": "r²SCAN, with Bader's analysis of the density", "program": "our DFT code", "known_error": "In our tests on over 100 crystals, our DFT code's and VASP's mean charges of an element differed by 0.01 e in the median, and by about 0.3 e at most, in perchlorates, where our DFT code's match a calculation with all the electrons."}, "notes": ["A Bader charge is not an oxidation state: in a salt it's usually smaller, and in an alloy it also counts how the atoms share the space.", "Our own script averages the atoms' charges, and gives any maximum of the density on a bond between two like atoms of a non-metal or metalloid to those atoms.", "Electrons between the atoms, as in an electride, count as an atom's unless the density has a maximum there."], "caution": "The crystal's structure or ground state is in some doubt; see the notes after the results.", "values": {"mean_charges_e": {"Ca": 1.32, "Ni": -0.42, "Pd": -0.9}, "mean_basin_volumes_Å3": {"Ca": 13.0, "Ni": 16.4, "Pd": 21.4}}, "structure": {"cell": {"a": 5.057, "b": 5.456, "c": 7.344}, "sites": [["Ca", "4e", 0, 0.25, 0.6197], ["Ni", "4c", 0.25, 0.25, 0.25], ["Pd", "4a", 0, 0, 0]], "relaxed_in": "r²SCAN", "starting_structure": "a calculated one from the Alexandria database"}, "ground_state": {"method": "r²SCAN", "program": "our DFT code", "energy_above_hull_meV_per_atom": 21, "magnetic_order": "ferromagnetic", "kind_of_order_is_decided_in_this_method": false}, "notes_on_the_results": {"notes": ["The remaining notes are on the crystal's structure and ground state.", "The magnetic order is undecided, since the lowest states are too close to rank with confidence. DFT often gives a metal weak moments that the real one lacks, so this one's may not be real."]}, "run_times": {"this_property": ["Our DFT code, r²SCAN single point with Bader charges (6 atoms, 10×10×10 k-mesh, spin-polarised): 43 s on 16 vCPUs (AMD EPYC)."]}}